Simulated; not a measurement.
{"formula": "K2OsBr4Cl2", "space_group": "C2/m", "property": "altermagnetism and spin splitting", "method": {"name": "r²SCAN+rVV10", "program": "dft", "known_error": "Its classing of a given order agreed with a second analysis for all 137 antiferromagnets in our tests, so it is as sure as the calculated order and structure."}, "notes": ["The values leave out spin–orbit coupling.", "The remaining notes are on the crystal's structure and ground state.", "Without a U, the gap in r²SCAN+rVV10 of a compound with moments on an open d shell can be several times too narrow.", "The magnetic orders were compared without spin–orbit coupling, which is strong on Os, and can change which is lowest.", "r²SCAN+rVV10 can choose the wrong magnetic order, or give one to a crystal that really has none."], "caution": "The crystal's structure or ground state is in some doubt; see the notes after the results.", "structure": {"cell": {"a": 11.804, "b": 7.346, "c": 7.475, "beta": 128.55}, "sites": [["K", "4i", 0.2491, 0, 0.7235], ["Os", "2a", 0, 0, 0], ["Br", "8j", 0.0275, 0.2403, 0.791], ["Cl", "4i", 0.2468, 0, 0.2882]], "relaxed_in": "r²SCAN+rVV10", "starting_structure": "a calculated one from the Alexandria database"}, "values": {"is_altermagnet": false, "largest_spin_moment_within_a_sphere_μB": 1.17}, "ground_state": {"method": "r²SCAN+rVV10", "program": "dft", "energy_above_hull_meV_per_atom": 0, "magnetic_order": "antiferromagnetic"}, "notes_on_the_results": {"notes": ["In the calculated order, spins are opposed in all of the Os–Os pairs at 6.95 Å and in all at 7.02 Å. The real crystal's pattern can be another.", "It isn't an altermagnet, since a translation takes one spin's atoms to the other's, which makes the two spins' bands the same at every k-point. None of the orders that were searched is one.", "The remaining notes are on the crystal's structure and ground state.", "By the formula's charges, its Os has four 5d electrons, and in an octahedron spin–orbit coupling usually leaves such an ion with no moment (J = 0). So the real crystal may well have no moments on Os, and no order of them. In our tests K₂OsBr₆ and Ba₂YIrO₆ kept their moments even with the coupling, though both are really non-magnetic (Warzanowski et al., doi:10.1103/PhysRevB.108.125120, 2023; and Hammerath et al., arXiv:1707.06027, 2017)."]}}